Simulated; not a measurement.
{"formula": "V4CoIr3", "space_group": "I4/mmm", "property": "electric field gradients and quadrupole couplings", "method": {"name": "r²SCAN", "program": "dft", "known_error": "These runs use the DFT code's usual PAW data, as the ground state did."}, "notes": ["The gradients are for atoms at rest. Vzz is the tensor's principal value of largest size. A coupling is the size of eQVzz/h, for the isotope's tabulated quadrupole moment Q (Stone, IAEA, INDC(NDS)-0833, 2021). A site's number counts its element's sites in the structure's order.", "Spin–orbit coupling is left out, which can move the gradients at and beside Ir. In our tests it moved some heavy elements' by next to nothing, and Bi's in Bi₂Se₃ by over half.", "The remaining notes are on the crystal's structure and ground state.", "r²SCAN puts the magnetic metals Cr, Fe and Co too low in energy beside many of their compounds, so one that has been made can seem unstable, most of all where that element is among its competing phases.", "r²SCAN can give a metal moments that are too large, or that the real one lacks, and can choose the wrong order."], "caution": "Some of these results are doubtful; see the notes after them.", "values": {"sites": {"V": {"Vzz_1e21_V_per_m2": 1.05, "asymmetry": 0.79, "isotope": "51V", "quadrupole_coupling_size_MHz": 1.33, "highest_NQR_line_MHz": 0.265}, "Co": {"Vzz_1e21_V_per_m2": 1.6, "asymmetry": 0.4, "isotope": "59Co", "quadrupole_coupling_size_MHz": 16.2, "highest_NQR_line_MHz": 3.42}, "Ir1": {"Vzz_1e21_V_per_m2": -2.38, "asymmetry": 0.69, "Vzz_axis": "towards a neighbouring V", "isotope": "191Ir", "quadrupole_coupling_size_MHz": 47.0, "highest_NQR_line_MHz": 25.3}, "Ir2": {"Vzz_1e21_V_per_m2": 13.3, "asymmetry": 0.01, "Vzz_axis": "along c", "isotope": "191Ir", "quadrupole_coupling_size_MHz": 261, "highest_NQR_line_MHz": 131}}}, "structure": {"cell": {"a": 3.861, "c": 14.275}, "sites": [["V", "8g", 0, 0.5, 0.1222], ["Co", "2a", 0, 0, 0], ["Ir", "2b", 0, 0, 0.5], ["Ir", "4e", 0, 0, 0.248]], "relaxed_in": "r²SCAN", "starting_structure": "a calculated one from the Alexandria database"}, "ground_state": {"method": "r²SCAN", "program": "dft", "energy_above_hull_meV_per_atom": 84, "magnetic_order": "antiferromagnetic", "kind_of_order_is_decided_in_this_method": false}, "notes_on_the_results": {"notes": ["By Löwdin's projections in the DFT code, Ir1's d orbitals hold 7.96 electrons, and dxy + dx²−y² − (dxz + dyz)/2 − dz² is −0.01, with z along the axis of Vzz; Ir2's d orbitals hold 7.95 electrons, and dxy + dx²−y² − (dxz + dyz)/2 − dz² is −0.02, with z along the axis of Vzz. These counts move charge from anions to cations, so they compare only between sites with like neighbours, and to about 0.03 electron. A positive imbalance makes Vzz more positive, but uneven p orbitals, which aren't counted, often outweigh it.", "The gradient at Ir1 and Ir2 is less sure than the known error says.", "At V and Co, a coarser mesh of k-points may change the gradient by up to a quarter, or by 0.04 × 10²¹ V/m² where it is small.", "The gradients are those of the magnetic state, whose order, uneven filling of the orbitals or slight distortion can give a site a gradient or an asymmetry that the structure's symmetry forbids. Where it makes a site's atoms differ, the largest is given. Vzz runs from +0.89 to +1.05 at V. An NQR line leaves out the hyperfine field of that order, which would split it.", "The remaining notes are on the crystal's structure and ground state.", "In its magnetic order, a distortion strains the crystal by up to 0.5% and shifts atoms by up to 0.03 Å, which is averaged out in the structure that is given."]}, "run_times": {"this_property": ["r²SCAN single point with electric field gradients (16 atoms, 972 k-points, spin-polarised): 5.2 min on 16 vCPUs (Intel Xeon).", "r²SCAN single point with electric field gradients on a coarser k-mesh as a check (16 atoms, 480 k-points, spin-polarised): 81 s on 16 vCPUs (Intel Xeon).", "r²SCAN single point (16 atoms, 588 k-points, spin-polarised): 2.3 min on 16 vCPUs (AMD EPYC).", "Together these used 2.4 vCPU-hours."]}}